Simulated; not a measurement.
{"formula": "Rb2C6O4Br2·2H2O", "space_group": "P2_1/c", "property": "Seebeck coefficient against doping and temperature", "of": {"carriers": "holes"}, "method": {"name": "Boltzmann equation at a constant relaxation time, on r²SCAN's bands with spin–orbit coupling and without rVV10", "program": "The DFT code and BoltzTraP2 26.3.1", "known_error": "In our only tests with gaps over 1 eV in r²SCAN, on three oxides and TiCoSb, whose gaps reach 2.2 eV, it fell short of all 14 measured coefficients, typically by a third. Our checks add no k-points between the lines that a note describes, so a value can occasionally be off by several times what they show, above all where many bands cross near an edge, as in a supercell."}, "notes": ["Each mass is that of one parabolic band with as many holes and the same conductivity or Seebeck coefficient. Those are of the holes alone, and count the undoped crystal's own among them.", "While one sign of carrier conducts, the coefficient depends on how the relaxation time changes with energy, and not on its length. The second set of values has scattering in proportion to the density of states, which in doped crystals missed measurements by more, nearly always falling short, and sometimes had the wrong sign.", "The highest power factor is sought among the dopings of 10¹⁷ to 10²¹ per cm³ that give the coefficient the carriers' own sign, and leave the Fermi level within 0.5 eV of the gap.", "Doping only moves the Fermi level in the static crystal's bands, which is crude at 10²¹ per cm³. Phonon drag and polarons are left out, and whether the crystal can be so doped or so heated isn't calculated.", "The remaining notes are on the crystal's structure and ground state.", "The gap in r²SCAN+rVV10 is typically 20 to 30% too narrow, by our tests."], "caution": "Some of these results are doubtful; see the notes after them.", "structure": {"cell": {"a": 3.899, "b": 9.417, "c": 15.184, "beta": 100.51}, "sites": [["Rb", "4e", 0.1274, 0.1624, 0.2989], ["H", "4e", 0.4936, 0.0715, 0.7547], ["H", "4e", 0.4042, 0.1436, 0.6615], ["C", "4e", 0.3748, 0.643, 0.4956], ["C", "4e", 0.3737, 0.5667, 0.5744], ["C", "4e", 0.4899, 0.5877, 0.4202], ["O", "4e", 0.2721, 0.6147, 0.6423], ["O", "4e", 0.344, 0.0629, 0.6954], ["O", "4e", 0.4904, 0.6524, 0.3487], ["Br", "4e", 0.2231, 0.6649, 0.9915]], "relaxed_in": "r²SCAN+rVV10", "starting_structure": "a measured one from the Crystallography Open Database"}, "values": {"net_doping_per_cm3": [1e+18, 1e+19, 1e+20, 1e+21], "seebeck_coefficient_microvolt_per_K": {"300 K": [742, 544, 345, 143], "600 K": [766, 568, 369, 162], "900 K": [761, 572, 373, 165]}, "seebeck_coefficient_with_scattering_by_density_of_states_microvolt_per_K": {"300 K": [745, 547, 348, 150], "600 K": [779, 581, 382, 178], "900 K": [770, 588, 389, 183]}, "seebeck_coefficient_by_axis_microvolt_per_K": {"best conducting": {"300 K": [747, 548, 350, 146], "600 K": [768, 569, 370, 162], "900 K": [770, 573, 374, 165]}, "second": {"300 K": [702, 503, 304, 104], "600 K": [749, 550, 351, 151], "900 K": [652, 566, 369, 165]}, "third": {"300 K": [783, 584, 389, 218], "600 K": [847, 648, 450, 246], "900 K": [null, null, null, null]}}, "conductivity_over_relaxation_time_1e18_per_ohm_m_s": {"300 K": [0.0071, 0.071, 0.71, 6.7], "600 K": [0.0055, 0.055, 0.55, 5.0], "900 K": [0.0044, 0.043, 0.43, 3.9]}, "conductivity_over_relaxation_time_by_axis_1e18_per_ohm_m_s": {"best conducting": {"300 K": [0.019, 0.19, 1.9, 18], "600 K": [0.015, 0.15, 1.5, 14], "900 K": [0.012, 0.12, 1.2, 11]}, "second": {"300 K": [0.0022, 0.022, 0.22, 1.6], "600 K": [0.0013, 0.013, 0.13, 1.1], "900 K": [0.0011, 0.01, 0.099, 0.87]}, "third": {"300 K": [2.8e-05, 0.00028, 0.0028, 0.028], "600 K": [3.8e-05, 0.00038, 0.0038, 0.041], "900 K": [null, null, null, null]}}, "undoped_seebeck_coefficient_microvolt_per_K": {"900 K": 383}, "undoped_seebeck_coefficient_with_scattering_by_density_of_states_microvolt_per_K": {"900 K": 160}, "undoped_seebeck_coefficient_by_axis_microvolt_per_K": {"best conducting": {"900 K": 960}, "second": {"900 K": -671}, "third": {"900 K": null}}, "undoped_conductivity_over_relaxation_time_1e18_per_ohm_m_s": {"900 K": 0.00067}, "undoped_conductivity_over_relaxation_time_by_axis_1e18_per_ohm_m_s": {"best conducting": {"900 K": 0.0013}, "second": {"900 K": 0.0007}, "third": {"900 K": null}}, "undoped_carriers_of_each_sign_per_cm3": {"900 K": 1.1e+17}, "fermi_level_below_the_valence_band_top_eV": {"300 K": [-0.17, -0.11, -0.05, 0.02], "600 K": [-0.39, -0.27, -0.15, -0.01], "900 K": [-0.6, -0.43, -0.25, -0.05]}, "conductivity_mass_in_electron_masses": {"300 K": [3.9, 3.9, 4.0, 4.2], "600 K": [5.1, 5.1, 5.1, 5.6], "900 K": [6.5, 6.5, 6.6, 7.2]}, "seebeck_mass_in_electron_masses": {"300 K": [6.9, 6.9, 6.8, 5.7], "600 K": [4.1, 4.1, 4.1, 3.4], "900 K": [2.9, 2.9, 2.8, 2.3]}, "highest_power_factor_over_relaxation_time_1e10_W_per_m_K2_s": {"300 K": 15, "600 K": 14, "900 K": 11}, "doping_at_that_power_factor_per_cm3": {"300 K": 6e+20, "600 K": 7e+20, "900 K": 7e+20}, "seebeck_coefficient_at_that_power_factor_microvolt_per_K": {"300 K": 187, "600 K": 202, "900 K": 202}, "gap_of_these_bands_eV": 1.55}, "ground_state": {"method": "r²SCAN+rVV10", "program": "dft", "energy_above_hull_meV_per_atom": 250, "magnetic_order": "none"}, "notes_on_the_results": {"notes": ["The undoped crystal's own electrons and holes change the coefficient by 10 μV/K or more up to 10¹⁸ per cm³ at 900 K, and the second set's often at heavier doping and lower temperature too. Those values hang on the gap, and on giving electrons and holes the same relaxation time. r²SCAN usually makes a gap too narrow. HSE06 gives these bands a gap of 2.29 eV.", "The bands have a gap of 1.55 eV, against a gap of 1.55 eV without spin–orbit coupling.", "The sums count the calculated bands' states within 1.2 eV of the band edges, with BoltzTraP2's limit on the Fermi function's argument (fd._FD_XMAX) set to 60. For the second set, our script finds the mean squared velocity at each energy in bins of 0.005 meV, on up to eight randomly shifted k-meshes.", "BoltzTraP2 interpolated the bands from 566 k-points that symmetry leaves distinct, and misses further points near the edges by about 1 meV. The crystal's lattice planes lie up to 14.9 Å apart, so each k-point near a band edge was put on a line of 16 across the zone, at right angles to those planes. As a check, the sums were repeated with lines of half as many, and with a Fourier series that is smoother from one line to the next, each time with other random shifts. That changes the given tables of Seebeck coefficients and conductivities by 5% or less, with a coefficient's size taken as at least 86 μV/K and at most 500. Any that it changes by over 5%, or doesn't give, is null, as is an axis's coefficient wherever its conductivity is. So is any mass or power factor that rests on one, or itself changes by over 10%, or whose best doping isn't settled.", "The undoped values hang on the gap, and the coefficient above all on the assumption that electrons and holes have the same relaxation time. At 300 and 600 K so few carriers cross the gap that they aren't given.", "The values without an axis are for grains of all orientations side by side. In so low a symmetry the axes are the conductivity's principal ones, which are found anew at each doping and temperature. It can conduct under 5% as well along the third as it does at best, so the coefficient there is of little use.", "The remaining notes are on the crystal's structure and ground state.", "Its volume ends 5% smaller than in the measured structure from which it began."]}, "run_times": {"this_property": ["r²SCAN single point (40 atoms, 20 k-points): 19 s on 4 vCPUs (AMD EPYC).", "r²SCAN single point (40 atoms, 72 k-points): 15 s on 16 vCPUs (AMD EPYC).", "r²SCAN single point with band energies, 2 runs (40 atoms, 20 k-points): 13 s (bands at 30 k-points) and 18 s (bands at 53 k-points) on 16 vCPUs (AMD EPYC).", "r²SCAN+SOC single point with band energies, 2 runs (40 atoms, 20 k-points): 30 s (bands at 28 k-points) and 1.8 min (bands at 121 k-points) on 16 vCPUs (Intel Xeon).", "r²SCAN+SOC single point with band energies, 3 runs (40 atoms, 20 k-points): from 1.8 min to 3.7 min (both of those: bands at 154 k-points) on 16 vCPUs (Intel Xeon), summing to 7.9 min.", "BoltzTraP2, band interpolation and Boltzmann transport, 3 runs (40 atoms, 8 bands): from 8 s (286 irreducible k-points) to 19 s (566 irreducible k-points) on 4 vCPUs (AMD EPYC), summing to 40 s.", "Together these used 3.0 vCPU-hours."]}}